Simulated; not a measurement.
{"formula": "Cs3LaCl6", "space_group": "C2/c", "property": "Bader charges", "method": {"name": "r²SCAN+rVV10, with Bader's analysis of the density", "program": "our DFT code", "known_error": "In our tests on over 100 crystals, our DFT code's and VASP's mean charges of an element differed by 0.01 e in the median, and by about 0.3 e at most, in perchlorates, where our DFT code's match a calculation with all the electrons."}, "notes": ["A Bader charge is not an oxidation state: in a salt it's usually smaller, and in an alloy it also counts how the atoms share the space.", "Our own script averages the atoms' charges, and gives any maximum of the density on a bond between two like atoms of a non-metal or metalloid to those atoms.", "The remaining notes are on the crystal's structure and ground state.", "The gap of a halide in r²SCAN+rVV10 is typically 25 to 35% too narrow, by our tests."], "values": {"mean_charges_e": {"Cs": 0.87, "La": 2.1, "Cl": -0.79}, "mean_basin_volumes_Å3": {"Cs": 38.5, "La": 20.6, "Cl": 36.1}}, "structure": {"cell": {"a": 27.244, "b": 8.221, "c": 13.04, "beta": 99.11}, "sites": [["Cs", "8f", 0.0494, 0.2074, 0.9227], ["Cs", "8f", 0.1552, 0.1863, 0.6445], ["Cs", "8f", 0.1597, 0.3208, 0.2966], ["La", "4c", 0.25, 0.25, 0], ["La", "4e", 0, 0.2966, 0.25], ["Cl", "8f", 0.0575, 0.2584, 0.442], ["Cl", "8f", 0.0598, 0.0564, 0.1807], ["Cl", "8f", 0.0593, 0.4486, 0.6992], ["Cl", "8f", 0.1728, 0.0411, 0.9179], ["Cl", "8f", 0.171, 0.4498, 0.0303], ["Cl", "8f", 0.2494, 0.1077, 0.1946]], "relaxed_in": "r²SCAN+rVV10", "starting_structure": "a calculated one from the Materials Project"}, "ground_state": {"method": "r²SCAN+rVV10", "program": "our DFT code", "energy_above_hull_meV_per_atom": 18, "magnetic_order": "none"}, "notes_on_the_results": {"notes": ["The basins leave out 2% of the cell, where the density is under 0.001 electrons per bohr³."]}, "run_times": {"this_property": ["Our DFT code, r²SCAN+rVV10 single point with Bader charges (40 atoms, 36 k-points): 40 s on 16 vCPUs (AMD EPYC)."]}}